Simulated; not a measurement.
{"formula": "Ag2SiTe3", "space_group": "Cmc2_1", "property": "band gap under pressure", "method": {"name": "r²SCAN+rVV10, from cells of slightly less and more volume with the shape and atoms relaxed, at 0 K", "program": "dft", "known_error": "In our tests of r²SCAN on nine mostly stiff crystals without moments, the gap's dE/d ln V was on average 1.0 eV from the measured one and its dE/dP 7 meV per GPa, though a soft crystal's error per GPa can be many times that."}, "notes": ["The slopes leave out spin–orbit coupling, which can change them.", "The remaining notes are on the crystal's structure and ground state.", "r²SCAN+rVV10 puts Cu's and Ag's filled d levels too high, so such a compound's gap is typically 0.6 to 1.1 eV too narrow, and can close."], "structure": {"cell": {"a": 13.09, "b": 7.636, "c": 7.179}, "sites": [["Ag", "8b", 0.159, 0.1581, 0], ["Si", "4a", 0, 0.3399, 0.472], ["Te", "4a", 0, 0.3473, 0.8393], ["Te", "8b", 0.1593, 0.186, 0.3817]], "relaxed_in": "r²SCAN+rVV10", "starting_structure": "a calculated one from the Alexandria database"}, "values": {"gap_slope_with_pressure_meV_per_GPa": 65.2, "gap_slope_with_log_volume_eV": -3.11, "least_direct_gap_slope_with_log_volume_eV": -3.02, "hydrostatic_bulk_modulus_GPa": 47.6}, "ground_state": {"method": "r²SCAN+rVV10", "program": "dft", "energy_above_hull_meV_per_atom": 22, "band_gap_eV": 0.85, "band_gap_with_spin_orbit_eV": 0.76, "magnetic_order": "none"}, "notes_on_the_results": {"notes": ["With 2% less and more volume (steps of 0.02 in ln V), and the shape and atoms relaxed, the pressure changes by +1.00 and −0.91 GPa, which is a bulk modulus of 47.6 GPa. Each 1% of volume changes a by 0.37%, b by 0.33% and c by 0.29%.", "The r²SCAN+rVV10 gap changes by +64 meV when squeezed and by −60 meV when stretched, so dE/d ln V is −3.11 eV and dE/dP is 65.2 meV per GPa.", "The least direct gap changes by +62 meV when squeezed and by −59 meV when stretched, so its dE/d ln V is −3.02 eV and its dE/dP is 63.4 meV per GPa.", "The remaining notes are on the crystal's structure and ground state.", "Another structure of this formula, one built by analogy with a form of Ag₂SiS₃, in space group P2_1/c, lies 7 meV per atom below the crystal."]}, "run_times": {"this_property": ["r²SCAN+rVV10 relaxation in a fixed cell, 6 runs (12 atoms, 120 k-points): from 13 s (1 step) to 49 s (5 steps) on 16 vCPUs (AMD EPYC), summing to 3.5 min.", "r²SCAN+rVV10 single point with band energies, 3 runs (12 atoms, 72 k-points, bands at 37 k-points): 15 to 17 s each on 16 vCPUs (AMD EPYC), summing to 48 s.", "Together these used 68 vCPU-minutes."]}}